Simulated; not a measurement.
{"formula": "Bi4O4ICl3", "space_group": "P4mm", "property": "orbital make-up of the electronic states", "method": {"name": "r²SCAN+rVV10, with Löwdin's projections of the states", "program": "our DFT code", "known_error": "In our tests on 61 crystals, our DFT code and VASP agreed within 0.05 eV on a centre and 1 point on a share nine times in ten, but another choice of orbitals often changes a share by 10 to 60% of itself, and typically moves a centre by 0.1 eV, or by 0.3 for an early metal's d and 0.7 for a metal's p."}, "notes": ["Our DFT code projects the states on free atoms' orbitals, made orthogonal by Löwdin's method, and our own script averages over energy, so counts and shares are approximate.", "A shell's centre is the mean energy of the middle 80% of its filled states, over all its element's atoms, and its marks are the means around their 10% and 90% points. Its count includes its share of the bonds, so a formally empty shell has one too.", "What a shell has below the lowest energy that is counted, as in the 2s bands of N, O and F, is left out, so its count can be short.", "Energies are from the valence-band top, and states are counted down to −12 eV, or −17 for Bi 6s. A shell may have gaps between its marks, so its centre is a mean and needn't be a level. Weight in a distant band can pull a mark far out, and the centre too.", "The shares of the highest filled and the lowest empty state are means over any states that are degenerate with them. Those within 0.3 eV can differ, since a flatter band nearby can outweigh that state.", "The rest of the states lies in shells that aren't named, such as most elements' outer s, or in no orbital, as between the atoms.", "These states are calculated without spin–orbit coupling, which would split Bi 6p and I 5p.", "The remaining notes are on the crystal's structure and ground state.", "The gap in r²SCAN+rVV10 is typically 20 to 30% too narrow, by our tests.", "With spin–orbit coupling a gap in r²SCAN+rVV10 is usually too narrow, so it needn't be nearer the real one than the gap without."], "caution": "The crystal's structure or ground state is in some doubt; see the notes after the results.", "structure": {"cell": {"a": 3.911, "c": 15.735}, "sites": [["Bi", "1a", 0, 0, 0], ["Bi", "1a", 0, 0, 0.4646], ["Bi", "1b", 0.5, 0.5, 0.1581], ["Bi", "1b", 0.5, 0.5, 0.6232], ["O", "2c", 0.5, 0, 0.0791], ["O", "2c", 0.5, 0, 0.5439], ["I", "1a", 0, 0, 0.742], ["Cl", "1a", 0, 0, 0.2423], ["Cl", "1b", 0.5, 0.5, 0.3805], ["Cl", "1b", 0.5, 0.5, 0.9151]], "relaxed_in": "r²SCAN+rVV10", "starting_structure": "a calculated one, made by putting other elements into a structure from the Materials Project or the Crystallography Open Database and relaxing it with the learned potential PET-OMat"}, "values": {"filled_shells": {"Bi 6s": {"electrons_per_atom": 1.8, "centre_eV": -9.16, "lower_mark_eV": -10.8, "upper_mark_eV": -1.8}, "Bi 6p": {"electrons_per_atom": 1.4, "centre_eV": -4.22, "lower_mark_eV": -5.7, "upper_mark_eV": -2.3}, "O 2p": {"electrons_per_atom": 5.0, "centre_eV": -3.51, "lower_mark_eV": -6.9, "upper_mark_eV": -1.6}, "I 5p": {"electrons_per_atom": 5.3, "centre_eV": -1.37, "lower_mark_eV": -3.6, "upper_mark_eV": -0.4}, "Cl 3p": {"electrons_per_atom": 5.5, "centre_eV": -2.47, "lower_mark_eV": -4.4, "upper_mark_eV": -1.5}}, "shares_within_0.3_eV_of_the_valence_band_top_percent": {"I 5p": 91, "O 2p": 4, "Bi 6p": 2, "Bi 6s": 1, "Cl 3p": 1, "the rest": 1}, "shares_within_0.3_eV_of_the_conduction_band_bottom_percent": {"Bi 6p": 77, "O 2p": 2, "Cl 3p": 1, "I 5p": 1, "the rest": 18}, "shares_of_the_highest_filled_state_percent": {"I 5p": 99, "the rest": 1}, "shares_of_the_lowest_empty_state_percent": {"Bi 6p": 79, "I 5p": 1, "Cl 3p": 1, "Bi 6s": 1, "the rest": 18}}, "ground_state": {"method": "r²SCAN+rVV10", "program": "our DFT code", "energy_above_hull_meV_per_atom": 7, "magnetic_order": "none"}, "notes_on_the_results": {"notes": ["The remaining notes are on the crystal's structure and ground state.", "The crystal's relaxation moved far from the starting structure."]}, "run_times": {"this_property": ["Our DFT code, r²SCAN+rVV10 single point with density of states (12 atoms, 147 k-points, 784-point k-mesh for the density of states): 41 s on 16 vCPUs (Intel Xeon)."]}}